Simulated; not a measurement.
{"step": "CC(O)CO* → CCO* + CO*", "face": "Mo(111)", "about": "Part of a network of reactions for the thermal atomic layer deposition of Mo on itself. The slab was cut from the crystal at rev-vdW-DF2's lattice (a = 3.149 Å), and is 9.7 Å thick, with its lowest 50% of atoms held. In rev-vdW-DF2 its surface energy is 8% above that of the lowest face that was tried, (110). In rev-vdW-DF2's tests of this slab with Cl, CO and an adatom, a finer k-mesh than the energies' moved an energy of adsorption by up to 0.03 eV (1.5%), a wider cell (where the site was the same) by 0.010 eV (0.6%), and more held layers by 0.06 eV (3.7%), where the percentages are of those energies' mean size.", "method": "Plane-wave PAW DFT in our DFT code. rev-vdW-DF2 made the structures and vibrations, from starts that learned potentials proposed, and r²SCAN+rVV10, optB88-vdW and RPBE are single points on those structures. optB88-vdW is close kin to rev-vdW-DF2, so their agreement shows little, and RPBE has no dispersion, so it binds large fragments too weakly. A star marks what is adsorbed. Each fragment is alone in its cell on a clean face, where a film that grows is crowded and rough. Energies are electronic, with no zero-point energy unless they say so. The slab is Mo84, with its lowest 42 atoms held, in a cell of 1.20 nm² by 25 Å, with a dipole correction. Its k-mesh is 2×2 shifted for structures and 3×3 shifted for energies, which are extrapolated from a Gaussian smearing of 0.2 eV. Each energy had a search for lower electronic states. rev-vdW-DF2's also tested for a magnet, and the other methods have spin only where it found one. Wavenumbers are with the slab held still, so by the reduced mass the stretch of a bond to one of its atoms is too low, by up to about half where that atom is much the lighter. Reactants and products are each at their lowest found, and apart, from runs that aren't among those timed here. Atoms count as bonded within 1.22 times the sum of their covalent radii plus 0.1 Å, and hollows of different stacking aren't told apart.", "search": "The learned potential PET-MAD began 18 scans and 40 guesses with the bonds half made, and refined the lowest, which it also tried at 24 other places. Another learned potential climbed from 32 copies of the lowest tops. DFT tried 3 of the lowest paths, and a lower one may exist. Moves between sites and conformers are taken to be faster than the step. One calculator jumped between all these structures, which is the likely cause of any warning on its trajectory's energy.", "known_errors": ["Against 15 barriers of small molecules on Ru, Rh, Ir and NiAl, derived from measurements (three are those of functionals that match molecular beams, one of them RPBE), the mean absolute error was 0.41 eV (46% of the mean size) in rev-vdW-DF2, 0.50 (55%) in r²SCAN+rVV10, 0.35 (39%) in optB88-vdW and 0.16 (18%) in RPBE. On average rev-vdW-DF2 put the 7 from the gas 0.56 eV (77%) too low, the 5 splittings on the surface 0.29 eV (31%) too low and the 3 recombinations 0.28 eV (22%) too high. In rev-vdW-DF2, 29 differences between them of over 0.2 eV (0.87 on average) were 58% off, and 86% had the right sign. So rev-vdW-DF2 missed our pass mark (0.2 eV and 25%, with differences under 50% off and 85% right in sign). RPBE met it. Trends between faces are barely tested. No measured case had a halogen, a precursor or a large ligand, or was on Mo or a silicide.", "No measured case had B, Si, P, a bare cluster or a C–C scission, and the error in an energy of formation grows with each atom.", "A random 162 steps were searched again on PET-MAD alone, about three times as hard and from another seed. In rev-vdW-DF2 its top was over 0.1 eV lower (about 14% of a typical barrier) in 24, and that much higher in 11. Only 10 of the lower ones were converged saddles that lead to the products, and those were at most 0.5 eV lower.", "As a test of the program alone, VASP made r²SCAN+rVV10 single points on the same structures for 1099 steps of smaller fragments without spin. Its barriers differed from our DFT code's by a mean 0.004 eV (0.6% of their mean size), and by at most 0.03."], "outcome": "The top is a saddle that was converged on DFT's forces, with a negative curvature along its mode. DFT relaxations from its two sides gave the structures before and after it. Those could stop at 0.05 eV/Å, so either may be a shelf and no true minimum.", "top_above_the_reactants_eV": {"rev-vdW-DF2": 0.6, "r²SCAN+rVV10": 0.63, "optB88-vdW": 0.63, "RPBE": 0.51, "range": "0.12 eV, 20% of their mean size (0.03 eV without RPBE)"}, "reaction_energy_eV": {"rev-vdW-DF2": -0.69, "r²SCAN+rVV10": -0.59, "optB88-vdW": -0.62, "RPBE": -0.91, "range": "0.32 eV, 46% of their mean size (0.10 eV without RPBE)", "signs": "agree"}, "rates": {"about": "By transition-state theory, at kT/h over the highest in free energy of the top and the two sides, with no tunnelling, diffusion or count of equivalent paths. Where two fragments meet, a constant is per site, and is to be multiplied by both coverages. The adsorbate's atoms vibrate harmonically on a rigid slab, with imaginary modes and those under 50 cm⁻¹ raised to that, which understates the entropy of what is loosely bound.", "°C": [200, 300, 400], "forward": {"rev-vdW-DF2_zero_point_change_to_the_top_eV": -0.07, "rev-vdW-DF2_prefactor_over_the_top_at_300_°C_per_s": "1.4e+13", "log10_rate_constant_per_s": {"rev-vdW-DF2": [7.4, 8.5, 9.2], "r²SCAN+rVV10": [7.2, 8.3, 9.1], "optB88-vdW": [7.1, 8.2, 9.0], "RPBE": [8.4, 9.3, 9.9], "range": [1.3, 1.1, 0.9], "range_without_RPBE": [0.3, 0.3, 0.2]}}, "backward": {"rev-vdW-DF2_zero_point_change_to_the_top_eV": 0.01, "rev-vdW-DF2_prefactor_over_the_top_at_300_°C_per_s": "2.0e+12", "log10_rate_constant_per_s": {"rev-vdW-DF2": [-1.6, 0.9, 2.5], "r²SCAN+rVV10": [-0.8, 1.5, 3.1], "optB88-vdW": [-1.2, 1.1, 2.8], "RPBE": [-2.9, -0.3, 1.6], "range": [2.1, 1.8, 1.5], "range_without_RPBE": [0.8, 0.6, 0.6]}}}, "in_rev-vdW-DF2": {"apart": {"CC(O)CO*": "C to 4 Mo; C to 2 Mo (×2); O to 2 Mo (×2)", "CCO*": "C to 4 Mo (×2); O to 1 Mo", "CO*": "C to 4 Mo; O to 1 Mo"}, "along_the_path": {"before": {"eV_against_the_top_on_the_structures_mesh": -0.61, "parting_C2–C4_Å": 1.45, "bonded": "C to 4 Mo; C to 2 Mo (×2); O to 2 Mo (×2)"}, "top": {"eV_against_the_top_on_the_structures_mesh": 0.0, "parting_C2–C4_Å": 1.88, "bonded": "C to 4 Mo (×2); O to 2 Mo (×2); C to 2 Mo"}, "after": {"eV_against_the_top_on_the_structures_mesh": -1.04, "parting_C2–C4_Å": 3.44, "bonded": "C to 4 Mo (×3); O to 2 Mo; O to 1 Mo"}}, "at_the_top": {"bonds_to_the_slab_Å": {"C1–Mo(s)": [2.12, 2.17, 2.18, 2.33], "C2–Mo(s)": [2.32, 2.37, 2.53, 2.57], "O3–Mo(s)": [2.17, 2.2], "C4–Mo(s)": [1.97, 2.33], "O5–Mo(s)": [2.29, 2.32]}, "own_bonds_Å": {"C1–C2": 1.45, "C2–O3": 1.39, "C2–C4": 1.88, "C4–O5": 1.27}, "bader_charge_e": -2.61, "bader_charges_e": {"C1": -0.89, "C2": 0.17, "O3": -1.05, "C4": 0.31, "O5": -1.15}, "work_function_eV": {"clean": 4.27, "with_it": 4.46}, "d_band_centre_of_the_bonded_atoms_when_clean_eV": -0.17, "largest_move_of_a_slab_atom_Å": 0.16, "wavenumbers_cm-1": "305i 204 255 297 326 344 375 429 452 509 553 621 903 1092 1312", "structure_Å": "C1 0.00 0.00 0.45; C2 1.19 -0.73 0.80; O3 1.01 -2.03 1.28; C4 2.44 0.59 1.29; O5 1.83 1.69 1.48; Mo(s) 0.93 -0.23 -1.50; Mo(s) -1.78 0.28 -0.68; Mo(s) -0.82 -2.15 0.05; Mo(s) 0.08 2.14 0.09; Mo(s) 1.79 -2.73 -0.62; Mo(s) 3.42 -0.70 0.16; Mo(s) 2.67 1.83 -0.67"}}, "run_times": ["a search for a fragment's poses with the learned potential PET-MAD (89 atoms): 989 s on 16 vCPUs (AMD EPYC).", "a search for a step's saddles with the learned potential PET-MAD (89 atoms): 577 s on 16 vCPUs (AMD EPYC).", "rev-vdW-DF2 search for a saddle and its ends in our DFT code, with the learned potential PET-MAD choosing the steps (89 atoms): 1,399 s on 16 vCPUs (AMD EPYC).", "rev-vdW-DF2 relaxation of a slab in our DFT code (84 atoms): 71 s on 16 vCPUs (Intel Xeon).", "rev-vdW-DF2 single point on a slab in our DFT code, with a search for lower electronic states, 3 runs (84 to 89 atoms): 55 to 929 s each on 16 vCPUs (AMD EPYC, Intel Xeon).", "r²SCAN+rVV10 single point on a slab in our DFT code, with a search for lower electronic states, 2 runs (84 to 89 atoms): 183 to 319 s each on 16 vCPUs (AMD EPYC).", "optB88-vdW single point on a slab in our DFT code, with a search for lower electronic states, 2 runs (84 to 89 atoms): 81 to 112 s each on 16 vCPUs (Intel Xeon).", "RPBE single point on a slab in our DFT code, with a search for lower electronic states, 2 runs (84 to 89 atoms): 113 to 168 s each on 16 vCPUs (AMD EPYC, Intel Xeon).", "searches for saddles and their ends with a learned potential, and not DFT (89 atoms): 19 s on one shared H100.", "rev-vdW-DF2 force constants of an adsorbate by finite differences in our DFT code (89 atoms): 609 s on 16 vCPUs (AMD EPYC)."]}